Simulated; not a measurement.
{"formula": "TiAu4Zn3", "space_group": "P4/mmm", "property": "relaxed structure and formation energy", "method": {"name": "r²SCAN", "program": "our DFT code", "known_error": "On alloys and other crystals with few anions or none in our tests, it missed measured formation enthalpies by 0.05 eV per atom and volumes by 1.5% on average. Its competing phases and elements may have used any of our builds. Put on one zero, their energies agreed within 0.13 meV per atom in nine of ten, but about one magnetic run in fifty ended in another state."}, "notes": ["A learned potential took the relaxation's first steps, and DFT finished it. No distortion of lower symmetry was looked for, except any that an order of spins or orbitals brings, so the crystal may be unstable against one.", "The values with spin–orbit coupling rest on a further run, with no atom moved. All the others leave it out. In our tests on six compounds, our DFT code and VASP differed by 0.01 eV per atom on average in the coupling's effect on the formation energy.", "The hull is built from a list of measured and predicted phases of these elements, in the same method. Most of those were relaxed by a learned potential and then loosely by DFT, which in a few left the potential's cell as it was.", "In our tests the cohesive energies of 22 transition metals missed by 0.4 eV per atom on average, and a compound carries its elements' errors in proportion.", "The states at the Fermi level are averaged over about 0.1 eV.", "A label such as Zn1 counts that element's sites, in the structure's order.", "The formation energy is relative to ω-Ti (lower in r²SCAN than its usual form), fcc Au and hcp Zn.", "Our list of phases has no other structure of this formula, so none was compared."], "values": {"formation_energy_eV_per_atom": -0.275, "energy_above_hull_meV_per_atom": 40, "cohesive_energy_eV_per_atom": 3.12, "band_gap_eV": 0.0, "states_at_fermi_level_per_eV_per_atom": 0.49, "unenhanced_sommerfeld_coefficient_mJ_per_K2_per_mol_of_atoms": 1.17, "density_g_per_cm3": 13.39, "volume_Å3_per_atom": 16.0, "magnetic_order": "none", "formation_energy_with_spin_orbit_eV_per_atom": -0.292, "band_gap_with_spin_orbit_eV": 0.0, "states_at_fermi_level_with_spin_orbit_per_eV_per_atom": 0.47, "dimensions_of_bonding": 3, "is_polar": false, "nearest_neighbours_Å": {"Au–Zn": 2.75, "Ti–Au": 2.75}, "neighbours": {"Ti": "8 Au at 2.75 Å and 6 Zn (4 at 3.17 and 2 at 3.18 Å)", "Au": "6 Zn at 2.75 Å, 2 Ti at 2.75 Å and 6 Au (4 at 3.17 and 2 at 3.18 Å)", "Zn1": "8 Au at 2.75 Å, 4 Zn at 3.17 Å and 2 Ti at 3.18 Å", "Zn2": "8 Au at 2.75 Å, 4 Ti at 3.17 Å and 2 Zn at 3.18 Å", "Zn3": "8 Au at 2.75 Å and 6 Zn (4 at 3.17 and 2 at 3.18 Å)"}, "lowest_mixture_of_other_formulas": [{"formula": "TiAu2", "space_group": "Cmcm", "share_of_atoms": 0.375, "formation_energy_eV_per_atom": -0.489, "structure_is_from": "our own calculations"}, {"formula": "AuZn", "space_group": "P2_13", "share_of_atoms": 0.375, "formation_energy_eV_per_atom": -0.232, "structure_is_by_analogy": true}, {"formula": "AuZn3", "space_group": "Pm-3n", "share_of_atoms": 0.25, "formation_energy_eV_per_atom": -0.18, "structure_is_from": "the Materials Project"}], "energy_above_that_mixture_meV_per_atom": 40}, "structure": {"cell": {"a": 4.485, "c": 6.362}, "sites": [["Ti", "1a", 0, 0, 0], ["Au", "4i", 0, 0.5, 0.2502], ["Zn", "1b", 0, 0, 0.5], ["Zn", "1c", 0.5, 0.5, 0], ["Zn", "1d", 0.5, 0.5, 0.5]], "relaxed_in": "r²SCAN", "before_relaxation": {"source": "a calculated one from the Alexandria database", "space_group": "P4/mmm", "cell": {"a": 4.536, "c": 6.422}, "sites": [["Ti", "1a", 0, 0, 0], ["Au", "4i", 0, 0.5, 0.2496], ["Zn", "1b", 0, 0, 0.5], ["Zn", "1c", 0.5, 0.5, 0], ["Zn", "1d", 0.5, 0.5, 0.5]]}}, "notes_on_the_results": {"notes": ["The AuZn in the mixture lies 10 meV per atom below a measured form, which is in space group Pm-3m (COD 1510322).", "No lower state came from starting with parallel or opposed spins."]}, "run_times": {"relaxation_and_ground_state": ["The learned potential PET-MAD, first guess at the structure, which DFT may not use (8 atoms): 11 s on 4 vCPUs (Intel Xeon).", "Our DFT code, r²SCAN single point, 9 runs: from 7 s (8 atoms, 256 k-points, light settings) to 27 s (16 atoms, 128 k-points, spin-polarised, light settings) on 4 vCPUs (AMD EPYC), summing to 2.2 min.", "Our DFT code, r²SCAN single point (16 atoms, 128 k-points, spin-polarised, light settings): 13 s on 16 vCPUs (AMD EPYC).", "Our DFT code, r²SCAN relaxation (8 atoms, 294 k-points, 4 steps): 11 s on 4 vCPUs (AMD EPYC).", "Our DFT code, r²SCAN single point with band energies (8 atoms, 360 k-points, bands at 186 k-points): 16 s on 4 vCPUs (AMD EPYC).", "Our DFT code, r²SCAN single point with density of states (8 atoms, 245 k-points, 1,960-point k-mesh for the density of states): 11 s on 4 vCPUs (AMD EPYC).", "Our DFT code, r²SCAN+SOC single point with density of states (8 atoms, 245 k-points, 1,960-point k-mesh for the density of states): 14 s on 16 vCPUs (AMD EPYC).", "Together these used 19 vCPU-minutes."]}}